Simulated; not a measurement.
{"formula": "MnCu3", "space_group": "P6_3/mmc", "property": "Bader charges", "method": {"name": "r²SCAN, with Bader's analysis of the density", "program": "our DFT code", "known_error": "In our tests on over 100 crystals, our DFT code's and VASP's mean charges of an element differed by 0.01 e in the median, and by about 0.3 e at most, in perchlorates, where our DFT code's match a calculation with all the electrons."}, "notes": ["A Bader charge is not an oxidation state: in a salt it's usually smaller, and in an alloy it also counts how the atoms share the space.", "Our own script averages the atoms' charges, and gives any maximum of the density on a bond between two like atoms of a non-metal or metalloid to those atoms.", "Electrons between the atoms, as in an electride, count as an atom's unless the density has a maximum there.", "The remaining notes are on the crystal's structure and ground state.", "r²SCAN can give a metal moments that are too large, or that the real one lacks, and can choose the wrong order."], "caution": "The crystal's structure or ground state is in some doubt; see the notes after the results.", "structure": {"cell": {"a": 5.192, "c": 4.228}, "sites": [["Mn", "2c", "1/3", "2/3", 0.25], ["Cu", "6h", 0.8363, 0.6726, 0.25]], "relaxed_in": "r²SCAN", "starting_structure": "a calculated one from the Materials Project"}, "values": {"mean_charges_e": {"Mn": 0.71, "Cu": -0.24}, "mean_basin_volumes_Å3": {"Mn": 11.2, "Cu": 12.7}}, "ground_state": {"method": "r²SCAN", "program": "our DFT code", "energy_above_hull_meV_per_atom": 35, "magnetic_order": "antiferromagnetic"}, "notes_on_the_results": {"notes": ["The remaining notes are on the crystal's structure and ground state.", "In its magnetic order, a distortion strains the crystal by up to 0.2% and shifts atoms by up to 0.03 Å, which is averaged out in the structure that is given."]}, "run_times": {"this_property": ["Our DFT code, r²SCAN single point with Bader charges (32 atoms, 432 k-points, spin-polarised): 5.8 min on 16 vCPUs (AMD EPYC)."]}}